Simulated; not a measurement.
{"formula": "C16H20CaO12P2", "space_group": "P-1", "property": "effective masses", "method": {"name": "r²SCAN+rVV10 without spin–orbit coupling or phonons, as the bare bands' conductivity masses, averaged over each edge's carriers at 300 K", "program": "The DFT code and BoltzTraP2 26.3.1", "known_error": "We have no test on bands as narrow as its holes', whose masses depend strongly on the functional, and whose real carriers often hop as small polarons, while in our tests the electrons' masses of 12 semiconductors were 8% off HSE06's."}, "notes": ["A carrier's mass is the harmonic mean over directions.", "The distance to the next band is the least at one k-point, among the states within 0.1 eV of the edge.", "A density-of-states mass gives the effective density of states at 300 K, and can lie under the conductivity mass where a band isn't parabolic.", "Values are capped at 50 mₑ. A heavier mass is only rough, and the interpolation's noise can make it far too light.", "Coordinates of k are in the reciprocal axes of the conventional cell.", "The remaining notes are on the crystal's structure and ground state.", "The gap in r²SCAN+rVV10 is typically 20 to 30% too narrow, by our tests."], "values": {"electron_mass_mₑ": 1.9, "electron_masses_by_direction_mₑ": {"along a": 0.87, "at 3° from the normal to the ac plane": 2.2, "normal to the ab plane": "over 50"}, "electron_density_of_states_mass_mₑ": 2.3, "effective_density_of_conduction_states_at_300_K_per_cm3": 8.7e+19, "conduction_bottom_at": "zone-boundary point k = (0.5, −0.5, 0)", "distance_to_the_next_conduction_band_eV": 0.36, "hole_mass_mₑ": 11, "hole_masses_by_direction_mₑ": {"at 3° from the normal to the ac plane": 5.8, "along c": 11, "normal to the bc plane": 48}, "hole_density_of_states_mass_mₑ": 8.5, "effective_density_of_valence_states_at_300_K_per_cm3": 6.2e+20, "valence_top_at": "zone-boundary point k = (−0.5, 0.5, 0.5)", "distance_to_the_next_valence_band_eV": 0.0}, "structure": {"cell": {"a": 5.152, "b": 5.74, "c": 16.487, "alpha": 92.56, "beta": 92.31, "gamma": 93.52}, "sites": [["Ca", "1a", 0, 0, 0], ["H", "2i", -0.0399, 0.4024, 0.8047], ["H", "2i", -0.0272, 0.8202, 0.7617], ["H", "2i", 0.0684, 0.3294, 0.5222], ["H", "2i", 0.1002, 0.0762, 0.6509], ["H", "2i", 0.2331, 0.2357, 0.7906], ["H", "2i", 0.3395, 0.8112, 0.1148], ["H", "2i", 0.3009, 0.4465, 0.0546], ["H", "2i", 0.4698, 0.0609, 0.1069], ["H", "2i", 0.4477, 0.6481, 0.3074], ["H", "2i", 0.4585, 0.975, 0.5635], ["C", "2i", 0.13, 0.7755, 0.723], ["C", "2i", 0.1719, 0.4132, 0.8012], ["C", "2i", 0.2026, 0.9199, 0.6613], ["C", "2i", 0.2662, 0.4153, 0.4307], ["C", "2i", 0.2554, 0.5699, 0.7353], ["C", "2i", 0.4022, 0.8622, 0.6114], ["C", "2i", 0.4544, 0.5121, 0.6853], ["C", "2i", 0.4726, 0.3432, 0.3769], ["P", "2i", 0.2981, 0.5153, 0.9004], ["O", "2i", 0.1552, 0.5976, 0.4218], ["O", "2i", 0.2031, 0.3469, 0.963], ["O", "2i", 0.2147, 0.2719, 0.4886], ["O", "2i", 0.2471, 0.7678, 0.9189], ["O", "2i", 0.3009, 0.9746, 0.1112], ["O", "2i", 0.3946, 0.5039, 0.1071]], "relaxed_in": "r²SCAN+rVV10", "starting_structure": "a measured one from the Crystallography Open Database"}, "ground_state": {"method": "r²SCAN+rVV10", "program": "dft", "energy_above_hull_meV_per_atom": 120, "magnetic_order": "none"}, "notes_on_the_results": {"notes": ["The conduction band comes within 0.02 eV of its bottom at the zone-boundary point k = (−0.5, 0.5, 0.5) too.", "Electrons, whose edge lies at the zone-boundary point k = (0.5, −0.5, 0): 0.87 mₑ along a, 2.24 at 3° from the normal to the ac plane and 92000 normal to the ab plane, with a harmonic mean of 1.88. Their band comes within 0.02 eV of that edge at the zone-boundary point k = (−0.5, 0.5, 0.5), where the gap counts as direct. Their density-of-states mass, with all bands and valleys, is 2.30 mₑ. At the edge's own wavevector, the next band lies 0.41 eV higher. Among the states within 0.1 eV of the edge, that vertical distance falls to about 0.36 eV."]}, "run_times": {"this_property": ["r²SCAN+rVV10 single point with band energies, 5 runs (51 atoms, 18 k-points): from 15 s (bands at 58 k-points) to 62 s (bands at 320 k-points) on 16 vCPUs (AMD EPYC), summing to 3.9 min.", "BoltzTraP2, band interpolation and Boltzmann transport (51 atoms, 6 bands, 508 irreducible k-points): 5 s on 4 vCPUs (AMD EPYC).", "Together these used 62 vCPU-minutes."]}}